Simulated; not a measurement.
{"material": "amorphous SiO₂/largely crystalline HfO₂ with an oxide layer of 75% Te and 25% La", "family": "dipole layers between amorphous silica and largely crystalline hafnia", "design": {"dopant": "Te", "codopant": "La", "share": 25}, "added_cations_1e14_per_cm2": {"La": 1.81, "Te": 5.44}, "method": "Learned potentials made this structure. NEP89 quenched the two films, and PET-MAD relaxed them, and then, with every mass set to 25 u, melted the middle of the stack at 5000 K, held it at 3200 K for 4.5 ps, cooled it to 1400 K in 9 ps and then to 100 K, and relaxed it. r²SCAN at 500 eV (PAW, Γ point, dipole correction) then relaxed it for up to 12 steps, towards 0.12 eV/Å. Atoms tagged 0 stayed where the potentials put them, and those tagged 2 moved as one body. The undoped stacks' and crystalline oxides' values were calculated beforehand in the DFT code, with the same PAW files. A threshold shift is the vacuum step of a blank, which is the same stack with a layer of HfO₂, less this stack's.", "check_against_measurements": "This method missed its check: for six elements, differences between mean shifts were 0.32 V off, where 0.25 was allowed and predicting no change gives 0.44. That supports a large change's direction, and not its size. The other quantities are unchecked. No measured shift was compared for Te.", "limits": "There is no silicon channel, gate metal or fixed charge, and the layer was put at the interface by hand. The potentials have no explicit long-range electrostatics. PET-MAD's energies favour large dipoles more than r²SCAN's do, so it probably exaggerates differences between layers. The slab's free faces can set its gap. The melt's height is fixed by an assumed volume for each oxide, which the added thickness mostly repeats.", "note": "This is one small glass. Its step scatters from glass to glass by 0.6 to 1.2 V, depending on the layer, so only the mean of many is a prediction. A state's shares are as the DFT code divides it among the atoms, and another division would give other shares.", "zero_of_the_shifts": "The blank only adds HfO₂ to HfO₂, which should shift nothing, yet its vacuum step lies 0.26 ± 0.05 V from that of the stack with no layer, for an unknown cause. So the zero of these shifts is unsure by about that much, and those from the blank were mostly more negative than the measured ones.", "threshold_shift_of_all_cells_V": {"mean": -0.716, "standard_error": 0.081, "cells": 128, "mean_from_the_stack_with_no_layer": -0.451}, "r2SCAN": {"vacuum_step_hafnia_less_silica_eV": -2.69, "slab_gap_eV": 1.429, "highest_filled_state_shares": {"O": 0.93, "Si": 0.07, "Hf": 0.0, "Te": 0.0, "La": 0.0}, "lowest_empty_state_shares": {"O": 0.47, "Si": 0.01, "Hf": 0.03, "Te": 0.48, "La": 0.01}, "threshold_shift_V": 1.683, "largest_force_left_eV_per_angstrom": 0.05, "dopants": {"La": {"effective_coordination_number": 5.89, "oxygen_bond_angstrom": 2.465, "share_of_its_oxygens_on_Si": 0.09, "share_of_its_oxygens_on_Hf": 0.64}, "Te": {"effective_coordination_number": 3.2, "oxygen_bond_angstrom": 1.915, "share_of_its_oxygens_on_Si": 0.22, "share_of_its_oxygens_on_Hf": 0.5}}, "Si_O_Si_bridges": 44, "oxygens_on_one_Si": 7, "O_O_bonds": 0}, "structure_from_the_learned_potentials": {"cell_angstrom": [10.5, 10.5, 30.0], "elements": "O Si O Si O O O O O O Si O Si O O O O Si O Si O O O Si O O Si O O O O Si Si Si O O Si O Si O O O O O O O Si Si Si O Si O Si Si O Si O O O O Si O Si Si O O O O O O Si O O Hf O O Hf Hf Hf Hf O Hf O O Hf O Hf Hf Hf Hf O Hf O O O Hf O O Hf Hf O O O O O O O O O O O Hf Hf O O O O O Hf O Hf Hf O Hf Hf O O O Hf O O O O O O O Hf O O O O O O O O O O O Te Te O Te O O O Te Te O La O O Te O O O O La", "tags": "01110011101001001010010001100110000011100011000111010000011110111111101121121222211212222111122112211222212212121121222121121112222112111112121111111111111111111111111", "positions_angstrom": [[3.092, 1.121, 7.621], [9.933, 9.409, 10.684], [5.34, 5.912, 9.889], [7.054, 8.914, 11.199], [2.183, 6.984, 5.83], [3.866, 6.94, 7.87], [1.782, 2.139, 9.708], [9.9, 8.499, 9.349], [2.792, 0.56, 11.639], [9.058, 6.115, 8.539], [2.342, 9.598, 10.931], [5.565, 9.463, 7.463], [1.804, 0.98, 8.586], [0.354, 4.007, 8.168], [3.583, 2.873, 5.807], [0.832, 9.074, 6.468], [9.402, 3.046, 10.39], [8.568, 6.41, 7.029], [1.958, 10.071, 9.385], [7.041, 9.083, 8.024], [3.903, 4.361, 8.104], [0.477, 7.105, 13.349], [1.005, 6.893, 8.141], [4.42, 4.039, 6.59], [9.868, 6.897, 6.139], [6.101, 7.728, 11.73], [7.433, 0.591, 13.068], [9.535, 0.22, 5.46], [8.294, 2.97, 8.089], [0.688, 2.081, 12.046], [3.292, 8.386, 11.104], [8.001, 0.454, 5.993], [0.483, 0.132, 6.195], [3.167, 1.306, 6.016], [6.786, 10.088, 5.255], [8.024, 4.979, 6.406], [2.99, 4.867, 11.582], [6.872, 5.41, 12.21], [8.029, 5.626, 13.332], [7.524, 7.674, 7.27], [7.779, 2.079, 5.814], [0.487, 0.898, 7.642], [6.979, 8.97, 9.606], [9.43, 5.124, 12.676], [7.997, 10.326, 7.522], [5.934, 3.531, 6.796], [3.774, 6.914, 6.226], [9.64, 3.399, 8.838], [2.15, 1.996, 11.292], [0.781, 9.295, 11.555], [7.532, 3.424, 6.738], [4.294, 5.594, 12.257], [3.947, 5.738, 8.977], [5.308, 9.598, 5.866], [4.627, 8.132, 5.514], [0.841, 7.464, 6.618], [4.285, 0.281, 5.448], [8.669, 8.824, 11.575], [6.624, 10.302, 11.906], [9.699, 0.484, 10.36], [9.751, 1.782, 11.351], [4.343, 5.45, 5.762], [10.312, 6.923, 9.215], [5.618, 6.187, 11.476], [0.097, 6.375, 10.697], [1.618, 5.099, 12.416], [3.129, 3.241, 11.663], [2.804, 5.481, 10.1], [8.673, 1.479, 12.51], [1.712, 0.873, 5.383], [0.258, 5.929, 12.229], [7.684, 5.04, 14.787], [3.699, 3.15, 22.738], [6.494, 1.445, 19.411], [5.18, 2.832, 15.626], [8.899, 8.396, 24.693], [3.759, 6.555, 20.615], [10.196, 3.145, 24.321], [2.285, 8.398, 23.22], [4.948, 3.146, 24.322], [6.42, 10.146, 22.931], [9.031, 10.11, 20.662], [10.245, 1.227, 20.454], [8.948, 6.644, 22.735], [1.243, 1.497, 19.14], [8.899, 1.398, 24.693], [10.196, 6.645, 24.321], [10.197, 10.144, 24.322], [7.533, 1.395, 23.217], [6.691, 8.429, 19.051], [7.82, 6.587, 19.003], [1.195, 4.899, 19.311], [5.193, 9.646, 19.525], [8.948, 10.144, 22.736], [3.65, 8.398, 24.696], [3.872, 3.177, 20.652], [10.16, 8.528, 20.217], [3.65, 4.902, 24.697], [2.284, 4.898, 23.221], [6.424, 5.002, 19.435], [4.98, 1.432, 20.723], [0.84, 4.896, 24.743], [3.65, 1.399, 24.695], [8.9, 4.897, 24.694], [1.171, 6.647, 22.932], [2.088, 10.139, 19.316], [8.95, 3.146, 22.734], [6.093, 8.395, 24.741], [2.468, 1.519, 21.041], [6.421, 3.145, 22.932], [10.491, 3.236, 18.963], [4.947, 10.145, 24.322], [4.012, 2.715, 17.318], [0.407, 0.745, 17.415], [6.092, 1.395, 24.744], [5.306, 10.308, 15.491], [1.17, 3.146, 22.934], [1.171, 10.148, 22.933], [7.534, 4.895, 23.217], [7.677, 8.378, 20.995], [2.283, 1.397, 23.221], [9.176, 6.659, 20.525], [5.029, 4.876, 20.922], [7.533, 8.396, 23.218], [3.619, 10.22, 20.605], [10.322, 4.061, 15.257], [5.146, 3.33, 18.987], [3.699, 10.147, 22.737], [4.947, 6.645, 24.321], [6.42, 6.645, 22.93], [3.699, 6.648, 22.737], [7.772, 4.924, 21.027], [2.493, 6.529, 19.104], [0.842, 8.396, 24.745], [10.3, 4.909, 20.869], [2.946, 8.367, 21.134], [9.152, 3.162, 20.566], [2.258, 2.874, 16.074], [10.301, 6.333, 18.833], [0.842, 1.395, 24.745], [4.949, 7.256, 16.064], [6.092, 4.894, 24.743], [7.78, 10.292, 19.095], [2.492, 4.829, 21.04], [5.678, 1.334, 17.577], [6.564, 5.109, 17.239], [7.686, 3.167, 19.142], [6.393, 1.65, 13.735], [6.231, 8.622, 15.318], [1.606, 4.547, 15.489], [7.036, 8.661, 17.007], [1.659, 0.53, 15.98], [8.234, 7.267, 13.674], [3.898, 4.787, 16.852], [9.812, 7.411, 15.948], [6.488, 1.437, 15.673], [5.364, 5.324, 15.777], [7.859, 10.106, 14.314], [9.056, 5.304, 16.799], [7.788, 1.44, 21.118], [1.676, 9.156, 16.101], [9.777, 8.264, 14.273], [1.144, 5.239, 17.18], [2.59, 3.124, 18.956], [3.07, 0.891, 17.218], [5.357, 6.886, 19.424], [1.153, 8.216, 18.203]]}, "structure_after_r2SCAN": {"cell_angstrom": [10.5, 10.5, 30.0], "elements": "O Si O Si O O O O O O Si O Si O O O O Si O Si O O O Si O O Si O O O O Si Si Si O O Si O Si O O O O O O O Si Si Si O Si O Si Si O Si O O O O Si O Si Si O O O O O O Si O O Hf O O Hf Hf Hf Hf O Hf O O Hf O Hf Hf Hf Hf O Hf O O O Hf O O Hf Hf O O O O O O O O O O O Hf Hf O O O O O Hf O Hf Hf O Hf Hf O O O Hf O O O O O O O Hf O O O O O O O O O O O Te Te O Te O O O Te Te O La O O Te O O O O La", "tags": "01110011101001001010010001100110000011100011000111010000011110111111101121121222211212222111122112211222212212121121222121121112222112111112121111111111111111111111111", "positions_angstrom": [[3.092, 1.121, 7.621], [9.894, 9.436, 10.682], [5.296, 5.957, 9.905], [7.007, 8.961, 11.194], [2.183, 6.984, 5.83], [3.866, 6.94, 7.87], [1.757, 2.142, 9.711], [9.869, 8.534, 9.34], [2.739, 0.608, 11.674], [9.058, 6.115, 8.539], [2.32, 9.629, 10.973], [5.565, 9.463, 7.463], [1.804, 0.98, 8.586], [0.356, 4.015, 8.223], [3.583, 2.873, 5.807], [0.832, 9.074, 6.468], [9.342, 3.082, 10.409], [8.568, 6.41, 7.029], [1.957, 10.087, 9.414], [7.041, 9.083, 8.024], [3.903, 4.361, 8.104], [0.276, 7.151, 13.382], [1.005, 6.893, 8.141], [4.42, 4.039, 6.59], [9.868, 6.897, 6.139], [6.034, 7.803, 11.746], [7.275, 0.759, 13.011], [9.535, 0.22, 5.46], [8.294, 2.97, 8.089], [0.622, 2.095, 12.05], [3.266, 8.439, 11.221], [8.001, 0.454, 5.993], [0.483, 0.132, 6.195], [3.167, 1.306, 6.016], [6.786, 10.088, 5.255], [8.024, 4.979, 6.406], [2.878, 4.934, 11.575], [6.706, 5.448, 12.19], [7.854, 5.646, 13.306], [7.524, 7.674, 7.27], [7.779, 2.079, 5.814], [0.487, 0.898, 7.642], [6.975, 8.968, 9.604], [9.248, 5.221, 12.583], [7.997, 10.326, 7.522], [5.934, 3.531, 6.796], [3.774, 6.914, 6.226], [9.617, 3.425, 8.859], [2.093, 2.033, 11.299], [0.732, 9.339, 11.562], [7.532, 3.424, 6.738], [4.151, 5.708, 12.266], [3.947, 5.738, 8.977], [5.308, 9.598, 5.866], [4.627, 8.132, 5.514], [0.841, 7.464, 6.618], [4.285, 0.281, 5.448], [8.623, 8.842, 11.595], [6.58, 10.382, 11.844], [9.61, 0.508, 10.385], [9.684, 1.812, 11.36], [4.343, 5.45, 5.762], [10.294, 6.96, 9.195], [5.49, 6.28, 11.487], [0.057, 6.447, 10.689], [1.492, 5.176, 12.414], [3.024, 3.311, 11.693], [2.761, 5.496, 10.071], [8.609, 1.549, 12.546], [1.712, 0.873, 5.383], [0.117, 5.994, 12.213], [7.442, 5.0, 14.716], [3.145, 3.622, 22.554], [5.955, 1.934, 19.23], [4.753, 3.128, 15.36], [8.346, 8.868, 24.508], [3.227, 7.032, 20.431], [9.642, 3.617, 24.136], [1.731, 8.87, 23.036], [4.394, 3.618, 24.138], [5.866, 10.618, 22.746], [8.464, 10.57, 20.473], [9.676, 1.69, 20.237], [8.395, 7.117, 22.55], [0.688, 1.967, 18.938], [8.345, 1.87, 24.508], [9.642, 7.117, 24.136], [9.644, 10.617, 24.137], [6.979, 1.868, 23.033], [6.148, 8.877, 18.85], [7.278, 7.06, 18.872], [0.696, 5.357, 19.163], [4.612, 10.028, 19.373], [8.394, 10.616, 22.551], [3.096, 8.871, 24.512], [3.335, 3.62, 20.45], [9.591, 8.994, 19.998], [3.096, 5.374, 24.512], [1.73, 5.371, 23.037], [5.892, 5.469, 19.246], [4.417, 1.868, 20.517], [0.287, 5.368, 24.558], [3.096, 1.871, 24.511], [8.346, 5.369, 24.509], [0.617, 7.12, 22.747], [1.524, 10.615, 19.083], [8.396, 3.618, 22.55], [5.539, 8.867, 24.556], [1.902, 1.988, 20.858], [5.868, 3.617, 22.748], [9.942, 3.737, 18.782], [4.394, 10.617, 24.137], [3.563, 3.088, 17.067], [-0.114, 1.377, 17.154], [5.538, 1.867, 24.559], [4.946, 10.656, 15.289], [0.617, 3.618, 22.749], [0.617, 10.62, 22.748], [6.98, 5.368, 23.033], [7.125, 8.86, 20.827], [1.729, 1.869, 23.037], [8.641, 7.121, 20.349], [4.48, 5.328, 20.718], [6.979, 8.868, 23.033], [3.039, 10.665, 20.397], [10.07, 4.496, 15.096], [4.643, 3.754, 18.8], [3.145, 10.619, 22.553], [4.393, 7.117, 24.136], [5.866, 7.117, 22.746], [3.146, 7.121, 22.552], [7.224, 5.378, 20.852], [1.953, 7.017, 18.951], [0.288, 8.868, 24.56], [9.765, 5.368, 20.729], [2.371, 8.833, 20.959], [8.614, 3.637, 20.392], [1.913, 3.355, 15.782], [9.77, 6.74, 18.67], [0.288, 1.867, 24.56], [4.581, 7.617, 15.837], [5.538, 5.367, 24.558], [7.209, 10.753, 18.921], [1.963, 5.291, 20.863], [5.177, 1.721, 17.4], [6.148, 5.54, 17.073], [7.184, 3.637, 18.947], [6.206, 1.866, 13.549], [5.91, 9.005, 15.092], [1.305, 5.078, 15.357], [6.599, 9.052, 16.83], [1.1, 1.046, 15.722], [8.016, 7.282, 13.738], [3.548, 5.174, 16.626], [9.561, 7.645, 15.917], [6.072, 1.792, 15.484], [5.007, 5.738, 15.58], [7.572, 10.298, 14.328], [8.683, 5.448, 16.692], [7.232, 1.917, 20.938], [0.998, 9.683, 15.879], [9.544, 8.363, 14.183], [0.784, 5.617, 17.082], [2.081, 3.537, 18.744], [2.561, 1.296, 16.914], [4.814, 7.33, 19.228], [0.554, 8.618, 17.948]]}, "run_times": ["melt and quench of 2 cells with the learned potential PET-MAD, 64 runs (167 atoms): 2,096 to 5,328 s each on 4 vCPUs (AMD EPYC, Intel Xeon).", "r²SCAN relaxation, 128 runs (167 atoms): 142 to 1,165 s each on 16 vCPUs (AMD EPYC, Intel Xeon).", "HSE06 single point, 4 runs (167 atoms): 651 to 1,505 s each on 16 vCPUs (AMD EPYC, Intel Xeon)."]}